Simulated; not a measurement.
{"material": "amorphous HfSiO₄", "defect": "Lu in place of Hf", "method": "These results are calculated by density functional theory, in the hybrid HSE06 unless a key names another functional. The film is modelled by 6 periodic cells, with no surface, which were chosen from 8 for a low energy, a wide gap and few dangling bonds. First the learned potential PET-MAD-S 1.6 quenched them from the melt at about 70 K/ps, with springs to keep hot anions from pairing. r²SCAN then aged each by keeping whichever of over 100 local disturbances lowered it, and r²SCAN+rVV10 relaxed it to zero stress. Plain r²SCAN then relaxed its atoms once more. Each site is a random Hf atom of a cell. The film only relaxes about the defect, and isn't melted or annealed with it, so an impurity that was there during growth may be bonded otherwise. Our plane-wave PAW DFT code relaxed each charge at fixed volume and spin, first in r²SCAN (500 eV) from distorted starts and from the neighbouring charges' structures, and then in HSE06 (450 eV) from the best of those, at Γ. Spin–orbit coupling and zero-point motion are left out. Charged cells have Kumagai and Oba's correction, and vertical levels that of Gake et al., both in our own code, with the film's dielectric constants from perturbation theory in r²SCAN, at Γ in one to three of its cells.", "known_error": "In our tests, mostly on vacancies, H and main-group guests in oxides and nitrides, a site's thermodynamic level in HSE06 moved by 0.05 eV in VASP at the same structures (root mean square), by 0.2 in a cell four times as large, and by 0.2 with 60% more starts, which moved a mean of six sites by 0.1. Most hardly moved, and a few by 1 eV or more. Those starts moved HSE06's vertical levels by 0.4 eV, and formation energies in both HSE06 and r²SCAN by 0.2, apart from two sites in Si₃N₄. Where we compared them, HSE06's gaps of such cells lay from about 1.5 eV under measured ones (SiO₂ and AlN) to about 1 over (Nb₂O₅), so whether a level near an edge is in a real film's gap isn't settled.", "check_against_measurements": "In HSE06, eleven vertical levels in amorphous oxides were 0.9 eV from measured absorption, photoemission and detrapping energies (root mean square), which misses our bar of 0.6, though an absorption also has the attraction that these leave out. The error in a change was 1.2 eV, against 2.1 for predicting none. HSE06's thermodynamic levels in two silicate glasses failed against redox potentials in melts: under 80% of pairs were in order, and changes were worse than predicting none. A melt compensates each charge and these cells don't, and the errors follow the defect's charge, by about 1 eV for each unit.", "definitions": "A level is the Fermi level at which two relaxed charges are equal in energy, whatever barrier lies between them. A vertical level keeps the atoms of its first charge, and has no attraction between electron and hole. Each method's edges are its own highest filled and lowest empty levels of the same cell with nothing added. They can be tail states, and they and the film's own traps can lie on the miscoordinated atoms that a fast quench leaves. U is the level at which a charge gains an electron less that at which it loses one. It is given only at sites where every carrier is on or beside the defect, and the spin on the Lu changes in both steps with no bond between anions made or broken, so its mean needn't be the difference of the mean levels. A carrier counts as spread if under about half of it lies in a sphere of 15 atoms' volume. So small a cell can't hold a shallow, hydrogen-like state. A state with no unpaired electron is spin-restricted. Each method has its own state of each charge, which is the lowest that it found, except that one with a spread carrier has to be 0.7 eV lower to count, and one with a carrier trapped elsewhere 0.5 eV. Charges that weren't tried can be lower, as the film itself can trap further carriers. A bond is any contact within 0.45 Å of the covalent radii's sum that no third atom bridges at over 80°. Formation energies have the Fermi level at the method's own valence edge, and exchange atoms with hcp Lu and hcp Hf. They leave out what the glass itself gained, where undoing the defect shows a gain. If the Lu held all the change, its formal valence would be the charge plus 4. An atom's spin or share is that in its Voronoi cell.", "charges_tried": ["0", "−1"], "site": "6 of 6", "place_angstrom": [1.15, 3.53, 7.86], "bonds_of_the_Hf_that_was_there_in_r2scan": "O at 1.94, O at 1.98, O at 1.99, O at 2.12, O at 2.19 Å", "the_host_cells_atoms_by_number_of_bonds_in_r2scan": {"Hf": {"5": 3, "6": 12, "7": 3}, "O": {"2": 36, "3": 36}, "Si": {"4": 18}}, "structure_before_relaxing_made_from_the_r2scan_host": {"lattice_angstrom": [[11.503, -0.005, 0.246], [-0.005, 11.708, -0.087], [0.246, -0.087, 11.244]], "positions_angstrom": {"Hf1": [4.73, 9.12, 5.4], "Hf2": [11.22, 11.03, 1.56], "Hf3": [3.26, 10.63, 8.06], "Hf4": [6.1, 2.56, 10.02], "Hf5": [11.15, 4.14, 5.41], "Hf6": [0.31, 0.24, 9.45], "Hf7": [7.0, 9.18, 3.42], "Hf8": [7.96, 3.81, 1.02], "Hf9": [5.01, 0.48, 4.88], "Hf10": [8.44, 10.36, 5.98], "Hf11": [10.75, 2.57, 1.66], "Hf12": [3.76, 6.9, 3.51], "Hf13": [0.2, 5.58, 2.58], "Hf14": [6.19, 4.19, 4.73], "Hf15": [9.31, 4.44, 9.1], "Hf16": [8.78, 1.14, 3.91], "Hf17": [2.84, 3.65, 4.81], "O18": [5.08, 11.12, 8.54], "O19": [7.39, 2.62, 5.31], "O20": [8.07, 10.08, 10.47], "O21": [9.92, 3.2, 11.4], "O22": [4.56, 1.51, 2.3], "O23": [4.51, 2.45, 4.93], "O24": [8.38, 10.76, 4.04], "O25": [1.13, 10.72, 4.95], "O26": [1.14, 11.14, 7.56], "O27": [5.47, 7.88, 3.83], "O28": [8.85, 7.53, 6.06], "O29": [4.18, 7.17, 1.52], "O30": [2.45, 2.82, 10.64], "O31": [10.13, 10.99, 9.15], "O32": [10.37, 10.15, 6.42], "O33": [10.85, 6.95, 7.58], "O34": [1.98, 6.53, 2.33], "O35": [0.61, 4.25, 0.92], "O36": [5.68, 4.45, 6.58], "O37": [0.27, 2.0, 8.65], "O38": [9.81, 2.66, 5.28], "O39": [4.0, 8.75, 7.37], "O40": [4.64, 1.43, 10.72], "O41": [2.02, 6.72, 7.61], "O42": [6.63, 2.12, 0.71], "O43": [2.31, 2.56, 3.18], "O44": [0.53, 8.11, 9.31], "O45": [8.84, 2.58, 2.45], "O46": [6.76, 9.24, 5.72], "O47": [8.51, 5.93, 8.13], "O48": [2.34, 0.88, 1.07], "O49": [6.34, 3.58, 2.67], "O50": [1.36, 5.11, 4.4], "O51": [9.48, 10.23, 1.32], "O52": [10.56, 0.79, 2.93], "O53": [6.78, 1.02, 3.3], "O54": [6.97, 9.44, 1.51], "O55": [10.72, 6.71, 1.57], "O56": [3.85, 10.98, 6.02], "O57": [3.78, 7.14, 5.62], "O58": [7.65, 5.52, 4.67], "O59": [10.01, 5.72, 10.44], "O60": [7.64, 3.94, 10.27], "O61": [2.98, 5.41, 11.24], "O62": [4.44, 6.16, 8.07], "O63": [8.8, 0.68, 6.1], "O64": [1.87, 8.01, 0.22], "O65": [6.29, 0.24, 6.39], "O66": [1.07, 8.8, 6.71], "O67": [2.98, 0.01, 3.55], "O68": [2.47, 0.39, 9.62], "O69": [3.12, 4.03, 7.05], "O70": [11.27, 0.98, 0.4], "O71": [0.74, 10.19, 10.8], "O72": [3.01, 9.03, 3.99], "O73": [6.84, 1.36, 8.74], "O74": [4.89, 3.74, 9.03], "O75": [7.73, 10.74, 7.99], "O76": [4.26, 5.01, 4.05], "O77": [1.16, 2.95, 5.82], "O78": [8.34, 5.67, 1.42], "O79": [8.46, 7.83, 3.58], "O80": [10.28, 5.95, 4.47], "O81": [1.17, 4.69, 9.47], "O82": [10.96, 4.36, 7.49], "O83": [5.42, 10.47, 3.91], "O84": [8.8, 7.98, 0.19], "O85": [8.98, 8.61, 8.41], "O86": [11.08, 3.72, 3.33], "O87": [8.7, 2.96, 7.78], "O88": [1.09, 10.15, 2.43], "O89": [2.82, 9.36, 9.46], "Si90": [2.98, 1.28, 2.51], "Si91": [8.6, 2.3, 6.36], "Si92": [3.53, 7.18, 7.22], "Si93": [1.56, 8.88, 10.3], "Si94": [0.46, 10.25, 6.33], "Si95": [6.07, 2.03, 2.23], "Si96": [6.41, 0.03, 7.99], "Si97": [2.75, 6.85, 0.89], "Si98": [9.26, 7.24, 7.6], "Si99": [3.07, 1.34, 10.81], "Si100": [0.71, 7.64, 7.78], "Si101": [1.84, 4.31, 10.87], "Si102": [9.43, 6.55, 0.59], "Si103": [4.55, 4.57, 7.71], "Si104": [8.79, 6.67, 4.64], "Si105": [8.82, 10.08, 9.07], "Si106": [8.27, 9.43, 0.6], "Si107": [2.06, 10.32, 3.7], "Lu108": [1.15, 3.53, 7.86]}}, "gap_in_hse06_ev": 5.85, "gap_in_r2scan_ev": 4.68, "levels": [{"charges": "0/−1", "above_valence_edge_in_hse06_ev": 1.69, "below_conduction_edge_in_hse06_ev": 4.16, "above_valence_edge_in_r2scan_ev": 1.0, "notes_on_hse06": ["Here a carrier lies mainly on the film's atoms beyond the defect's first neighbours at charge 0, in a trap that the film has anyway or that the defect made."]}], "states_in_hse06": [{"charge": "0", "unpaired_electrons": 1, "carriers": "some trapped elsewhere in the film", "lowest_of_the_charges_tried_at_fermi_levels": "below 1.69 eV", "formation_energy_in_r2scan_ev": 1.64, "bonds_of_the_added_Lu": "O at 2.16, O at 2.18, O at 2.20, O at 2.22, O at 2.29, O at 2.59 Å", "atoms_with_most_spin": [{"atom": "O59", "spin": 0.49, "from_the_added_atom_angstrom": 4.4, "bonds": "Si at 1.65, Hf at 2.10 Å"}, {"atom": "O47", "spin": 0.46, "from_the_added_atom_angstrom": 4.7, "bonds": "Si at 1.62, Hf at 2.18 Å"}], "other_minima": [{"uncorrected_energy_over_this_in_hse06_ev": 0.69, "unpaired_electrons": 1, "carriers": "on or beside the defect"}, {"uncorrected_energy_over_this_in_hse06_ev": 1.03, "unpaired_electrons": 1, "carriers": "on or beside the defect"}], "unpaired_electrons_tried_in_either_method": [1], "starts": {"HSE06": 3, "r²SCAN": 9}, "largest_force_ev_per_angstrom": 0.019, "relaxed_positions_of_atoms_that_moved_over_0.15_angstrom": {"Hf3": [3.13, 10.7, 7.93], "Hf5": [11.3, 4.05, 5.54], "Hf6": [0.13, 0.31, 9.45], "Hf15": [9.92, 4.0, 9.3], "O18": [4.94, 11.24, 8.43], "O21": [10.02, 3.32, 11.46], "O26": [0.98, 11.35, 7.48], "O28": [8.69, 6.98, 6.32], "O29": [4.14, 7.03, 1.47], "O30": [2.41, 3.01, 10.34], "O35": [0.69, 4.15, 1.03], "O36": [5.84, 4.59, 6.51], "O37": [-0.26, 2.11, 8.87], "O40": [4.59, 1.61, 10.6], "O47": [8.86, 5.78, 8.63], "O48": [2.33, 1.13, 0.95], "O54": [6.96, 9.26, 1.57], "O55": [10.61, 6.49, 1.59], "O58": [7.73, 5.38, 4.45], "O60": [7.83, 3.73, 10.28], "O61": [2.68, 5.59, 11.07], "O62": [4.54, 6.26, 8.0], "O64": [1.95, 8.22, 0.3], "O65": [6.33, 0.12, 6.31], "O66": [1.14, 8.99, 6.92], "O67": [2.89, -0.01, 3.42], "O68": [2.33, 0.61, 9.49], "O69": [3.31, 4.08, 7.0], "O74": [5.1, 3.87, 8.97], "O75": [7.61, 10.64, 8.03], "O77": [1.32, 2.85, 5.84], "O78": [8.14, 5.7, 1.3], "O79": [8.58, 7.84, 3.87], "O81": [0.65, 4.59, 9.59], "O82": [11.11, 4.3, 7.51], "O89": [2.74, 9.55, 9.43], "Si98": [9.33, 7.08, 7.79], "Si99": [3.03, 1.52, 10.67], "Si101": [1.62, 4.38, 10.84], "Si103": [4.72, 4.67, 7.64], "Si104": [8.83, 6.52, 4.76], "Lu108": [1.38, 3.31, 7.98]}}, {"charge": "−1", "unpaired_electrons": 0, "lowest_of_the_charges_tried_at_fermi_levels": "above 1.69 eV", "formation_energy_in_r2scan_ev": 2.64, "correction_included_in_hse06_ev": 0.18, "bonds_of_the_added_Lu": "O at 2.13, O at 2.15, O at 2.16, O at 2.21, O at 2.32, O at 2.61 Å", "unpaired_electrons_tried_in_either_method": [0], "starts": {"HSE06": 1, "r²SCAN": 7}, "largest_force_ev_per_angstrom": 0.033, "relaxed_positions_of_atoms_that_moved_over_0.15_angstrom": {"Hf5": [11.27, 4.05, 5.5], "Hf15": [9.77, 4.28, 9.22], "O26": [1.05, 11.29, 7.51], "O28": [8.81, 7.35, 6.15], "O29": [4.16, 7.01, 1.46], "O30": [2.34, 2.98, 10.34], "O36": [5.82, 4.56, 6.53], "O37": [-0.14, 2.02, 8.79], "O40": [4.58, 1.66, 10.65], "O47": [8.78, 5.74, 8.24], "O48": [2.32, 1.13, 0.97], "O59": [9.92, 5.74, 10.57], "O61": [2.7, 5.53, 11.08], "O64": [1.96, 8.16, 0.28], "O66": [1.15, 8.93, 6.86], "O67": [2.89, 0.02, 3.43], "O68": [2.39, 0.55, 9.53], "O69": [3.28, 4.09, 6.98], "O74": [5.05, 3.83, 8.96], "O77": [1.29, 2.86, 5.8], "O81": [0.66, 4.65, 9.54], "O84": [8.78, 7.98, 0.35], "Si98": [9.32, 7.11, 7.66], "Si99": [3.02, 1.53, 10.69], "Si101": [1.58, 4.38, 10.81], "Si103": [4.69, 4.65, 7.64], "Lu108": [1.32, 3.33, 7.97]}}]}